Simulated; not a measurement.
{"material": "amorphous C₅₇H₄₃ at 1.825 g/cm³", "nominal_atomic_percent": {"C": 57.0, "H": 43.0}, "how_its_cells_were_made": "Learned potentials (NEPs) cooled 6 melts of about 144 atoms (starting temperature 4000 K) at 8.8 to 140 K/ps, at the stated density. Of several coolings of each, the amorphous one of lowest energy was annealed by the learned potential PET-MAD. The amorphous ones were 5 from NEP89. VASP, in r²SCAN+rVV10 without spin, then relaxed each glass's atoms at 0 K. Springs hindered gas molecules from forming while it was hot. The density is an input. So fast a quench leaves far more dangling bonds than a real film has, and the composition may really crystallise or unmix.", "remarks": ["Some of these results are doubtful; see the notes after them."], "cell": "Number 3 of 5. One cell's values scatter about the glass's.", "atoms_in_the_cell": {"C": 82, "H": 62}, "structure": {"method": "A learned potential's quench, last relaxed in r²SCAN+rVV10 by our DFT code.", "cubic_cell_side_angstrom": 9.841, "positions_angstrom": {"C": [[3.31, 9.31, 9.02], [3.33, 1.16, 5.89], [2.33, 9.84, 3.48], [5.16, 2.71, 8.33], [6.21, 4.35, 4.2], [6.16, 8.35, 1.45], [4.57, 8.59, 9.44], [9.13, 6.19, 7.06], [8.68, 8.36, 1.25], [0.16, 0.54, 4.5], [0.36, 8.97, 6.64], [0.71, 4.05, 1.65], [0.92, 2.8, 8.43], [5.98, 6.38, 3.02], [1.54, 4.8, 5.78], [6.11, 7.53, 2.45], [7.1, 2.97, 0.56], [9.25, 6.53, 9.44], [5.74, 8.86, 8.43], [6.89, 3.74, 1.69], [2.22, 5.54, 4.79], [4.79, 0.62, 1.4], [7.11, 9.09, 9.19], [4.7, 1.36, 8.43], [0.35, 4.16, 5.39], [4.91, 9.04, 1.05], [3.33, 6.47, 5.05], [6.78, 6.57, 5.47], [7.39, 3.36, 9.0], [3.62, 6.46, 0.58], [0.13, 3.92, 4.04], [1.01, 9.22, 8.01], [5.88, 7.48, 7.61], [8.47, 2.5, 5.98], [4.43, 7.1, 9.47], [3.51, 5.15, 0.88], [4.01, 1.45, 0.7], [9.47, 8.54, 7.95], [4.22, 0.43, 4.96], [6.46, 1.26, 5.81], [1.66, 9.12, 2.37], [9.78, 0.33, 5.94], [1.77, 5.5, 3.47], [5.6, 0.45, 7.95], [5.2, 6.47, 8.53], [3.68, 2.98, 2.58], [3.57, 9.55, 3.91], [4.71, 3.92, 8.89], [0.67, 7.77, 5.8], [4.0, 3.94, 0.32], [5.51, 7.22, 6.08], [6.76, 3.4, 3.13], [3.87, 2.82, 1.12], [7.33, 8.18, 0.52], [7.34, 2.08, 5.16], [6.71, 5.78, 4.15], [4.36, 6.29, 5.87], [3.49, 0.96, 9.19], [2.18, 4.67, 7.12], [5.57, 0.46, 5.0], [8.08, 0.66, 7.52], [9.73, 7.34, 0.74], [9.32, 7.05, 8.12], [8.18, 4.46, 8.61], [2.27, 8.64, 8.46], [6.58, 2.69, 7.88], [9.07, 3.82, 6.27], [8.63, 5.33, 9.63], [9.27, 6.86, 5.71], [8.98, 1.22, 6.57], [0.86, 4.53, 3.05], [5.3, 5.08, 8.32], [8.25, 9.36, 8.23], [0.86, 0.16, 1.38], [2.22, 1.88, 5.17], [7.24, 2.27, 3.69], [9.19, 9.82, 1.31], [8.71, 4.78, 7.25], [1.46, 4.2, 8.36], [1.53, 1.08, 4.08], [6.7, 1.22, 7.34], [7.94, 7.57, 5.38]], "H": [[0.81, 7.83, 0.43], [6.79, 4.8, 1.5], [5.3, 0.94, 2.29], [1.03, 2.38, 9.43], [9.27, 1.26, 4.16], [2.19, 4.3, 9.15], [9.77, 9.45, 3.97], [5.31, 8.17, 5.6], [9.61, 3.52, 1.52], [5.93, 4.85, 7.48], [7.98, 7.99, 4.37], [7.08, 5.81, 6.2], [4.14, 8.55, 1.64], [1.26, 9.81, 0.4], [1.45, 2.15, 7.73], [7.28, 7.14, 0.21], [2.4, 8.57, 1.8], [2.93, 0.43, 6.61], [8.48, 5.03, 0.81], [1.03, 8.06, 4.82], [8.7, 0.46, 2.15], [7.63, 1.48, 3.06], [7.77, 8.41, 6.06], [9.14, 3.3, 3.75], [1.07, 1.21, 1.57], [2.22, 6.2, 2.78], [4.44, 5.32, 6.34], [5.12, 4.36, 4.18], [0.7, 4.92, 8.63], [2.87, 4.97, 1.71], [2.62, 1.52, 8.9], [4.16, 8.78, 3.42], [9.43, 6.14, 4.92], [1.0, 8.34, 2.78], [4.34, 2.32, 3.13], [1.29, 1.78, 3.28], [2.67, 2.71, 2.87], [1.47, 7.21, 6.26], [3.04, 4.0, 6.97], [1.48, 2.2, 5.89], [6.96, 0.22, 9.68], [7.76, 5.71, 3.83], [3.9, 1.9, 6.46], [2.65, 5.63, 7.37], [8.48, 8.06, 2.29], [3.27, 7.39, 4.47], [2.63, 2.79, 4.76], [0.89, 0.43, 8.26], [1.5, 3.34, 1.42], [9.71, 2.72, 8.19], [8.87, 0.53, 0.42], [6.47, 3.91, 5.16], [3.02, 7.11, 1.2], [6.95, 1.9, 0.67], [5.36, 5.7, 2.44], [6.95, 7.28, 7.66], [3.86, 3.99, 2.92], [6.07, 9.75, 4.19], [6.77, 3.32, 7.01], [0.79, 4.83, 0.91], [2.38, 7.57, 8.35], [0.14, 6.67, 1.56]]}}, "density": {"method": "It's an input.", "g_per_cm3": 1.82}, "pressure": {"method": "The static pressure at that density, in r²SCAN+rVV10 by our DFT code.", "known_error": "It was within 1.5 GPa of VASP's in 19 films. It depends on the quench, and isn't a prediction of a deposited film's stress.", "gpa": 5.8}, "thermal_conductivity": {"method": "Calculated by the harmonic theory of Allen and Feldman, in r²SCAN+rVV10 without spin, by our plane-wave PAW DFT code. That relaxed the cell's atoms again at its volume, to 0.003 eV/Å, and found its force constants by perturbation theory, at 500 eV and the k-point (¼, ¼, ¼). They were interpolated to 4×4×4 wavevectors. The long-ranged forces of the Born charges are left out in this cell, where the filled and empty levels at that k-point, which may be a defect's, lie within 0.5 eV, and the levels there are smeared by 0.05 eV. A mode's diffusivity sums its couplings to the others by the heat flux, and we gave that sum's delta function a Gaussian's standard deviation of 2.5 meV, which is four spacings of the lower half of the modes. The modes have Bose–Einstein statistics, and the structure is frozen at every temperature. Anharmonicity, the long free paths of sound waves, any electrons' heat and a film's interfaces are left out.", "known_error": "It failed its check, and can read far too low. For 17 films of silicon nitride, silicon and carbon at room temperature, it gave a median 0.7 of the measured value, and 0.4 to 1.0 for eight in ten. It told them apart no better than one constant does. Hydrogenated silicon came out at a third of the measured value, and a bulk diamond-like carbon at under a tenth. Three carbon films read 0.8 to 1.5 at room temperature, and 0.4 to 0.9 at 100 K.", "at_300_k_w_per_m_k": 1.02, "along_x_y_and_z_at_300_k_w_per_m_k": [0.872, 1.27, 0.915], "by_temperature_w_per_m_k": {"100 K": 0.364, "150 K": 0.577, "200 K": 0.755, "250 K": 0.901, "300 K": 1.02, "400 K": 1.2, "500 K": 1.32, "600 K": 1.4}}, "notes_on_the_results": {"remarks": ["1 of the 6 melts ended with crystallites or stacked layers, and is left out.", "The cells together hold free molecules, which a real film might lose: 1 CH4."]}, "run_times": ["r²SCAN+rVV10 relaxation, perturbation theory and Allen–Feldman sums in our DFT code (144 atoms): 559 s on 16 vCPUs (AMD EPYC)."]}